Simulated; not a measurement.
{"series": "Responses to fields and strains: Al0.67Sc0.33N with n B on cation sites, in a cell of 48 formula units, as a film at +1% strain", "what_changes": "the number n", "about": "These values are gathered from the members' own records, and the series may have further members that aren't given here. A pair of members is compared in the methods that have both. The methods disagree on it if two put it in opposite orders, each by more than any stated margin, and it's otherwise too close to tell if one is within that margin. Signs are counted likewise. A percentage is null where the mean size is within the margin. Agreement between methods doesn't show that they're right.", "quantities": [{"quantity": "the wurtzite phase's static permittivity along c", "methods_and_checks": ["DFT, for one domain at 0 K, from structures that the learned potential PET-MAD proposed. Each functional has its own relaxations. Against measurements, the static permittivity of stress-free cells in r²SCAN+rVV10 had errors of −35 to +15% (9 values) in AlN and its alloys."], "members": [{"member": "n = 0 (Al32Sc16N48)", "r²SCAN+rVV10": 13.83, "r²SCAN": 13.76, "PBEsol": 15.02, "LDA": 14.93}, {"member": "n = 4 (Al28Sc16B4N48)", "r²SCAN+rVV10": 17.29, "r²SCAN": 17.33, "PBEsol": 19.05, "LDA": 18.65}, {"member": "n = 8 (Al24Sc16B8N48)", "r²SCAN+rVV10": 17.23, "r²SCAN": 17.12, "PBEsol": 19.28, "LDA": 19.05}], "agreement": {"margin": 0.05, "all methods": {"on_each_member's_sign": {"agree": 3, "disagree": 0}, "on_each_pair's_order": {"agree": 2, "disagree": 1}}, "r²SCAN against r²SCAN+rVV10": {"on_each_member's_sign": {"agree": 3, "disagree": 0}, "on_each_pair's_order": {"agree": 3, "disagree": 0}, "mean_difference": -0.0467, "mean_absolute_difference_as_percent_of_the_mean_size": 0.5, "mean_absolute_difference_in_changes_between_members_as_percent_of_their_mean_size": 4.3}, "PBEsol against r²SCAN+rVV10": {"on_each_member's_sign": {"agree": 3, "disagree": 0}, "on_each_pair's_order": {"agree": 2, "disagree": 1}, "mean_difference": 1.67, "mean_absolute_difference_as_percent_of_the_mean_size": 10.3, "mean_absolute_difference_in_changes_between_members_as_percent_of_their_mean_size": 24.9}, "LDA against r²SCAN+rVV10": {"on_each_member's_sign": {"agree": 3, "disagree": 0}, "on_each_pair's_order": {"agree": 2, "disagree": 1}, "mean_difference": 1.43, "mean_absolute_difference_as_percent_of_the_mean_size": 8.9, "mean_absolute_difference_in_changes_between_members_as_percent_of_their_mean_size": 20.8}}}, {"quantity": "the wurtzite phase's e33, in C/m²", "methods_and_checks": ["DFT, for one domain at 0 K, from structures that the learned potential PET-MAD proposed. Each functional has its own relaxations. Against measurements, the constants e of stress-free cells in r²SCAN+rVV10 had errors of −13 to +24% (14 values) in AlN and its alloys."], "members": [{"member": "n = 0 (Al32Sc16N48)", "r²SCAN+rVV10": 2.9, "r²SCAN": 2.79, "PBEsol": 3.13, "LDA": 3.32}, {"member": "n = 4 (Al28Sc16B4N48)", "r²SCAN+rVV10": 2.59, "r²SCAN": 2.42, "PBEsol": 2.86, "LDA": 3.12}, {"member": "n = 8 (Al24Sc16B8N48)", "r²SCAN+rVV10": 2.66, "r²SCAN": 2.53, "PBEsol": 2.92, "LDA": 3.11}], "agreement": {"margin": 0.015, "all methods": {"on_each_member's_sign": {"agree": 3, "disagree": 0}, "on_each_pair's_order": {"agree": 2, "disagree": 0, "too_close_to_tell": 1}}, "r²SCAN against r²SCAN+rVV10": {"on_each_member's_sign": {"agree": 3, "disagree": 0}, "on_each_pair's_order": {"agree": 3, "disagree": 0}, "mean_difference": -0.137, "mean_absolute_difference_as_percent_of_the_mean_size": 5.0, "mean_absolute_difference_in_changes_between_members_as_percent_of_their_mean_size": 19.4}, "PBEsol against r²SCAN+rVV10": {"on_each_member's_sign": {"agree": 3, "disagree": 0}, "on_each_pair's_order": {"agree": 3, "disagree": 0}, "mean_difference": 0.253, "mean_absolute_difference_as_percent_of_the_mean_size": 9.3, "mean_absolute_difference_in_changes_between_members_as_percent_of_their_mean_size": 12.9}, "LDA against r²SCAN+rVV10": {"on_each_member's_sign": {"agree": 3, "disagree": 0}, "on_each_pair's_order": {"agree": 2, "disagree": 0, "too_close_to_tell": 1}, "mean_difference": 0.467, "mean_absolute_difference_as_percent_of_the_mean_size": 17.2, "mean_absolute_difference_in_changes_between_members_as_percent_of_their_mean_size": 35.5}}}, {"quantity": "the wurtzite phase's d33 with its plane clamped, in pm/V", "methods_and_checks": ["DFT, for one domain at 0 K, from structures that the learned potential PET-MAD proposed. Each functional has its own relaxations. Against measurements, the constants d of stress-free cells in r²SCAN+rVV10 had errors of −22 to +28% (9 values) in AlN and its alloys."], "members": [{"member": "n = 0 (Al32Sc16N48)", "r²SCAN+rVV10": 15.72, "r²SCAN": 14.8, "PBEsol": 19.6, "LDA": 20.62}, {"member": "n = 4 (Al28Sc16B4N48)", "r²SCAN+rVV10": 14.36, "r²SCAN": 13.33, "PBEsol": 18.43, "LDA": 19.48}, {"member": "n = 8 (Al24Sc16B8N48)", "r²SCAN+rVV10": 14.4, "r²SCAN": 13.5, "PBEsol": 18.06, "LDA": 18.56}], "agreement": {"margin": 0.05, "all methods": {"on_each_member's_sign": {"agree": 3, "disagree": 0}, "on_each_pair's_order": {"agree": 2, "disagree": 1}}, "r²SCAN against r²SCAN+rVV10": {"on_each_member's_sign": {"agree": 3, "disagree": 0}, "on_each_pair's_order": {"agree": 2, "disagree": 0, "too_close_to_tell": 1}, "mean_difference": -0.95, "mean_absolute_difference_as_percent_of_the_mean_size": 6.4, "mean_absolute_difference_in_changes_between_members_as_percent_of_their_mean_size": 9.6}, "PBEsol against r²SCAN+rVV10": {"on_each_member's_sign": {"agree": 3, "disagree": 0}, "on_each_pair's_order": {"agree": 2, "disagree": 0, "too_close_to_tell": 1}, "mean_difference": 3.87, "mean_absolute_difference_as_percent_of_the_mean_size": 26.1, "mean_absolute_difference_in_changes_between_members_as_percent_of_their_mean_size": 30.1}, "LDA against r²SCAN+rVV10": {"on_each_member's_sign": {"agree": 3, "disagree": 0}, "on_each_pair's_order": {"agree": 2, "disagree": 0, "too_close_to_tell": 1}, "mean_difference": 4.73, "mean_absolute_difference_as_percent_of_the_mean_size": 31.9, "mean_absolute_difference_in_changes_between_members_as_percent_of_their_mean_size": 70.6}}}, {"quantity": "the wurtzite phase's thickness coupling kt², in %", "methods_and_checks": ["DFT, for one domain at 0 K, from structures that the learned potential PET-MAD proposed. Each functional has its own relaxations. Against measurements, the coupling of stress-free cells in r²SCAN+rVV10 had errors of −4 to +94% (7 values) in AlN and its alloys."], "members": [{"member": "n = 0 (Al32Sc16N48)", "r²SCAN+rVV10": 27.1, "r²SCAN": 25.3, "PBEsol": 31.5, "LDA": 34.1}, {"member": "n = 4 (Al28Sc16B4N48)", "r²SCAN+rVV10": 19.6, "r²SCAN": 17.4, "PBEsol": 23.8, "LDA": 26.9}, {"member": "n = 8 (Al24Sc16B8N48)", "r²SCAN+rVV10": 20.1, "r²SCAN": 18.4, "PBEsol": 23.6, "LDA": 25.5}], "agreement": {"margin": 0.15, "all methods": {"on_each_member's_sign": {"agree": 3, "disagree": 0}, "on_each_pair's_order": {"agree": 2, "disagree": 1}}, "r²SCAN against r²SCAN+rVV10": {"on_each_member's_sign": {"agree": 3, "disagree": 0}, "on_each_pair's_order": {"agree": 3, "disagree": 0}, "mean_difference": -1.9, "mean_absolute_difference_as_percent_of_the_mean_size": 8.5, "mean_absolute_difference_in_changes_between_members_as_percent_of_their_mean_size": 6.7}, "PBEsol against r²SCAN+rVV10": {"on_each_member's_sign": {"agree": 3, "disagree": 0}, "on_each_pair's_order": {"agree": 2, "disagree": 1}, "mean_difference": 4.03, "mean_absolute_difference_as_percent_of_the_mean_size": 18.1, "mean_absolute_difference_in_changes_between_members_as_percent_of_their_mean_size": 12.0}, "LDA against r²SCAN+rVV10": {"on_each_member's_sign": {"agree": 3, "disagree": 0}, "on_each_pair's_order": {"agree": 2, "disagree": 1}, "mean_difference": 6.57, "mean_absolute_difference_as_percent_of_the_mean_size": 29.5, "mean_absolute_difference_in_changes_between_members_as_percent_of_their_mean_size": 25.3}}}, {"quantity": "the wurtzite phase's C33, in GPa", "methods_and_checks": ["DFT, for one domain at 0 K, from structures that the learned potential PET-MAD proposed. Each functional has its own relaxations. Against measurements, the stiffness of stress-free cells in r²SCAN+rVV10 had errors of −16 to +14% (19 values) in AlN and its alloys."], "members": [{"member": "n = 0 (Al32Sc16N48)", "r²SCAN+rVV10": 185.0, "r²SCAN": 188.0, "PBEsol": 160.0, "LDA": 161.0}, {"member": "n = 4 (Al28Sc16B4N48)", "r²SCAN+rVV10": 181.0, "r²SCAN": 181.0, "PBEsol": 155.0, "LDA": 160.0}, {"member": "n = 8 (Al24Sc16B8N48)", "r²SCAN+rVV10": 185.0, "r²SCAN": 187.0, "PBEsol": 162.0, "LDA": 167.0}], "agreement": {"margin": 1.5, "all methods": {"on_each_member's_sign": {"agree": 3, "disagree": 0}, "on_each_pair's_order": {"agree": 1, "disagree": 0, "too_close_to_tell": 2}}, "r²SCAN against r²SCAN+rVV10": {"on_each_member's_sign": {"agree": 3, "disagree": 0}, "on_each_pair's_order": {"agree": 2, "disagree": 0, "too_close_to_tell": 1}, "mean_difference": 1.67, "mean_absolute_difference_as_percent_of_the_mean_size": 0.9, "mean_absolute_difference_in_changes_between_members_as_percent_of_their_mean_size": 75.0}, "PBEsol against r²SCAN+rVV10": {"on_each_member's_sign": {"agree": 3, "disagree": 0}, "on_each_pair's_order": {"agree": 2, "disagree": 0, "too_close_to_tell": 1}, "mean_difference": -24.7, "mean_absolute_difference_as_percent_of_the_mean_size": 13.4, "mean_absolute_difference_in_changes_between_members_as_percent_of_their_mean_size": 75.0}, "LDA against r²SCAN+rVV10": {"on_each_member's_sign": {"agree": 3, "disagree": 0}, "on_each_pair's_order": {"agree": 1, "disagree": 0, "too_close_to_tell": 2}, "mean_difference": -21.0, "mean_absolute_difference_as_percent_of_the_mean_size": 11.4, "mean_absolute_difference_in_changes_between_members_as_percent_of_their_mean_size": 150.0}}}]}